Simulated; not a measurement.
{"formula": "BaRh(SO4)2", "space_group": "P-1", "property": "Bader charges", "method": {"name": "r²SCAN, with Bader's analysis of the density", "program": "our DFT code", "known_error": "In our tests on over 100 crystals, our DFT code's and VASP's mean charges of an element differed by 0.01 e in the median, and by about 0.3 e at most, in perchlorates, where our DFT code's match a calculation with all the electrons."}, "notes": ["Sites are numbered by element in the order of the structure's list, and are given only where an element's atoms differ by 0.05 e or more.", "A Bader charge is not an oxidation state: in a salt it's usually smaller, and in an alloy it also counts how the atoms share the space.", "Our own script averages the atoms' charges, and gives any maximum of the density on a bond between two like atoms of a non-metal or metalloid to those atoms.", "The remaining notes are on the crystal's structure and ground state.", "r²SCAN can choose the wrong magnetic order, or give one to a crystal that really has none."], "caution": "The crystal's structure or ground state is in some doubt; see the notes after the results.", "structure": {"cell": {"a": 4.746, "b": 4.884, "c": 8.005, "alpha": 81.22, "beta": 85.87, "gamma": 67.67}, "sites": [["Ba", "1a", 0, 0, 0], ["Rh", "1b", 0, 0, 0.5], ["S", "2i", 0.3903, 0.3732, 0.2841], ["O", "2i", 0.2393, 0.2736, 0.4336], ["O", "2i", 0.2717, 0.8079, 0.7097], ["O", "2i", 0.2906, 0.3339, 0.1209], ["O", "2i", 0.3357, 0.6912, 0.2836]], "relaxed_in": "r²SCAN", "starting_structure": "a calculated one from the Alexandria database"}, "values": {"mean_charges_e": {"Ba": 1.73, "Rh": 1.24, "S": 4.06, "O": -1.39}, "charges_of_unlike_sites_e": {"O1": -1.35, "O2": -1.36, "O3": -1.44, "O4": -1.41}, "mean_basin_volumes_Å3": {"Ba": 25.2, "Rh": 15.1, "S": 3.6, "O": 15.1}}, "ground_state": {"method": "r²SCAN", "program": "our DFT code", "energy_above_hull_meV_per_atom": 74, "magnetic_order": "ferromagnetic", "kind_of_order_is_decided_in_this_method": false}, "notes_on_the_results": {"notes": ["The remaining notes are on the crystal's structure and ground state.", "The crystal's relaxation began in space group C2/m with 12 atoms in the primitive cell, and didn't keep that symmetry.", "The magnetic order is undecided, since the lowest states are too close to rank with confidence.", "The gap depends on the order: in r²SCAN and on the same k-points, another state, with opposed spins and no net moment, has a gap that is 0.05 eV narrower.", "Without a U, the gap in r²SCAN of a compound with moments on an open d shell can be several times too narrow.", "The ground state leaves out spin–orbit coupling, which is strong on Rh, and can change or remove the moments, and with them the order and any gap."]}, "run_times": {"this_property": ["Our DFT code, r²SCAN single point with Bader charges (24 atoms, 112 k-points, spin-polarised): 54 s on 16 vCPUs (AMD EPYC)."]}}